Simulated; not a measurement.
{"material": "amorphous SiO₂/largely crystalline HfO₂ with an oxide layer of 75% Dy and 25% B", "family": "dipole layers between amorphous silica and largely crystalline hafnia", "design": {"dopant": "Dy", "codopant": "B", "share": 25}, "added_cations_1e14_per_cm2": {"B": 1.81, "Dy": 5.44}, "method": "Learned potentials made this structure. NEP89 quenched the two films, and PET-MAD relaxed them, and then, with every mass set to 25 u, melted the middle of the stack at 5000 K, held it at 3200 K for 4.5 ps, cooled it to 1400 K in 9 ps and then to 100 K, and relaxed it. r²SCAN in our DFT code at 500 eV (PAW, Γ point, dipole correction) then relaxed it for up to 12 steps, towards 0.12 eV/Å. Atoms tagged 0 stayed where the potentials put them, and those tagged 2 moved as one body. The undoped stacks' and crystalline oxides' values were calculated beforehand in our DFT code, with the same PAW files. A threshold shift is the vacuum step of a blank, which is the same stack with a layer of HfO₂, less this stack's. The learned potential is poor for open 4f shells, so it melted Y in place of Dy, and only the DFT relaxation tells the two apart. There Dy is trivalent, with its 4f electrons held in the core, so their levels are left out of the gap.", "check_against_measurements": "This method missed its check: for six elements, differences between mean shifts were 0.32 V off, where 0.25 was allowed and predicting no change gives 0.44. That supports a large change's direction, and not its size. The other quantities are unchecked. No measured shift was compared for B. Measured with Dy alone, in other stacks: about −0.25 V from a 1 nm cap, of which an unknown share reached the interface (Van Elshocht et al., Journal of Vacuum Science and Technology B 27, 209, 2009).", "limits": "There is no silicon channel, gate metal or fixed charge, and the layer was put at the interface by hand. The potentials have no explicit long-range electrostatics. PET-MAD's energies favour large dipoles more than r²SCAN's do, so it probably exaggerates differences between layers. The slab's free faces can set its gap. The melt's height is fixed by an assumed volume for each oxide, which the added thickness mostly repeats.", "note": "This is one small glass. Its step scatters from glass to glass by 0.6 to 1.2 V, depending on the layer, so only the mean of many is a prediction. A state's shares are as our DFT code divides it among the atoms, and another division would give other shares.", "caution": "Some of these results are doubtful; see the notes after them.", "zero_of_the_shifts": "The blank only adds HfO₂ to HfO₂, which should shift nothing, yet its vacuum step lies 0.26 ± 0.05 V from that of the stack with no layer, for an unknown cause. So the zero of these shifts is unsure by about that much, and those from the blank were mostly more negative than the measured ones. This layer's mean shift is negative from the blank and positive from the stack with no layer, so the calculation doesn't show which way it moves a threshold.", "threshold_shift_of_all_cells_V": {"mean": -0.259, "standard_error": 0.069, "cells": 128, "mean_from_the_stack_with_no_layer": 0.006}, "r2SCAN": {"vacuum_step_hafnia_less_silica_eV": -2.551, "slab_gap_eV": 3.603, "highest_filled_state_shares": {"O": 0.95, "Si": 0.03, "Hf": 0.0, "Dy": 0.01, "B": 0.0}, "lowest_empty_state_shares": {"O": 0.4, "Si": 0.0, "Hf": 0.6, "Dy": 0.0, "B": 0.0}, "threshold_shift_V": 1.586, "largest_force_left_eV_per_angstrom": 0.839, "dopants": {"B": {"effective_coordination_number": 2.98, "oxygen_bond_angstrom": 1.366, "share_of_its_oxygens_on_Si": 0.33, "share_of_its_oxygens_on_Hf": 0.33}, "Dy": {"effective_coordination_number": 5.14, "oxygen_bond_angstrom": 2.256, "share_of_its_oxygens_on_Si": 0.54, "share_of_its_oxygens_on_Hf": 0.42}}, "Si_O_Si_bridges": 40, "oxygens_on_one_Si": 16, "O_O_bonds": 0}, "HSE06_on_that_structure": {"vacuum_step_hafnia_less_silica_eV": -2.741, "slab_gap_eV": 4.63}, "structure_from_the_learned_potentials": {"cell_angstrom": [10.5, 10.5, 29.0], "elements": "O Si Si Si O O O Si O O O O O O O Si O O Si Si O O Si O O Si O O Si O Si O Si O Si O O O Si O O O O O Si Si O O O Si O O O O Si O O Si O O O O O Si O Si O Si Si Si O O O O Hf O O O Hf Hf O Hf O Hf Hf O O Hf O O O O Hf O O O O Hf Hf O O O Hf O O Hf O O O O Hf O Hf Hf O O Hf Hf Hf O O O O O O O O O Hf O O Hf Hf Hf Hf O O O O Hf O O O O Dy O O O Dy O Dy Dy O B O O Dy O O O B O O Dy", "tags": "00010101100101010011101101110001011110000001000010010101011110101100010112121211111222221212111212222222112122211212121121221211112122121122211111111111111111111111", "positions_angstrom": [[7.743, 0.365, 5.531], [9.655, 6.299, 8.15], [7.18, 1.645, 6.406], [8.69, 5.737, 10.842], [1.966, 5.513, 5.733], [2.739, 3.9, 9.695], [10.245, 7.582, 7.365], [2.693, 9.426, 10.281], [1.465, 10.37, 10.849], [6.762, 8.245, 5.336], [7.498, 1.3, 7.984], [9.519, 0.663, 10.339], [8.402, 5.485, 7.499], [5.182, 3.635, 10.354], [0.429, 5.288, 8.071], [8.056, 0.768, 11.003], [3.124, 0.401, 6.757], [3.268, 7.054, 7.495], [9.132, 4.275, 16.007], [0.957, 5.116, 14.332], [7.462, 4.878, 10.156], [9.973, 4.476, 5.779], [4.083, 6.913, 11.113], [1.235, 7.465, 16.271], [5.882, 6.712, 7.324], [6.674, 3.714, 10.92], [5.169, 7.531, 12.174], [7.151, 10.186, 10.117], [1.796, 0.036, 7.627], [5.55, 1.588, 6.206], [4.544, 6.226, 8.082], [4.076, 10.069, 10.812], [3.195, 3.532, 8.174], [9.264, 6.697, 9.653], [10.436, 3.382, 11.983], [9.811, 4.604, 11.145], [0.913, 4.154, 13.062], [1.057, 1.199, 8.522], [6.973, 10.341, 8.533], [4.412, 6.795, 5.197], [4.245, 4.676, 7.699], [9.366, 8.758, 5.345], [4.045, 2.17, 8.282], [3.642, 5.435, 11.667], [7.913, 9.271, 5.926], [8.308, 4.665, 6.102], [7.144, 5.593, 5.298], [2.264, 9.379, 8.673], [9.443, 2.467, 12.832], [2.872, 6.86, 5.917], [5.365, 10.351, 8.175], [4.728, 6.593, 9.639], [7.734, 9.245, 7.574], [3.999, 7.489, 16.365], [6.051, 6.814, 5.712], [0.78, 2.453, 10.938], [7.751, 3.126, 6.076], [3.72, 3.961, 10.983], [3.383, 6.029, 18.438], [9.393, 7.759, 15.996], [5.045, 1.445, 13.23], [1.903, 3.441, 7.162], [8.197, 6.517, 12.136], [0.908, 4.65, 6.639], [2.775, 7.881, 10.858], [5.196, 8.526, 16.059], [0.64, 10.018, 6.656], [0.274, 8.526, 6.165], [4.538, 0.976, 7.324], [0.6, 1.059, 10.139], [1.712, 7.989, 5.527], [8.191, 4.388, 14.734], [6.292, 4.105, 20.143], [2.242, 5.793, 21.982], [10.232, 2.283, 19.694], [10.216, 2.298, 21.775], [5.421, 9.482, 17.419], [2.243, 9.294, 21.985], [5.154, 2.257, 19.698], [5.011, 5.739, 19.638], [1.172, 2.3, 18.203], [7.426, 4.071, 18.297], [8.732, 5.43, 17.141], [3.709, 9.292, 23.382], [6.373, 0.549, 22.28], [7.488, 2.3, 21.983], [4.961, 5.798, 21.798], [6.373, 7.547, 22.28], [3.123, 8.944, 18.914], [5.004, 0.546, 23.755], [8.963, 3.995, 19.6], [7.819, 4.049, 23.799], [9.646, 9.336, 19.492], [3.827, 3.851, 19.693], [10.127, 0.876, 15.841], [7.486, 9.299, 21.985], [8.217, 9.26, 18.005], [3.709, 2.292, 23.382], [8.966, 2.297, 23.363], [10.258, 7.548, 23.73], [7.818, 0.55, 23.798], [10.214, 5.796, 21.775], [3.708, 5.792, 23.38], [4.96, 9.298, 21.799], [0.889, 0.571, 20.173], [10.108, 5.774, 19.707], [2.561, 7.542, 23.798], [0.874, 5.624, 18.166], [2.561, 4.042, 23.798], [5.004, 7.544, 23.755], [1.129, 0.542, 22.263], [9.022, 0.819, 19.171], [2.25, 4.124, 18.517], [1.129, 4.042, 22.26], [0.623, 9.284, 18.205], [2.56, 0.542, 23.803], [5.025, 9.463, 19.44], [8.966, 5.796, 23.363], [2.094, 0.256, 18.456], [2.733, 0.631, 16.658], [10.259, 4.044, 23.731], [8.871, 7.284, 19.287], [10.256, 0.547, 23.731], [5.004, 4.046, 23.756], [0.912, 7.418, 20.067], [4.962, 2.299, 21.799], [5.711, 7.626, 20.035], [5.402, 4.994, 15.061], [1.868, 7.51, 18.142], [6.185, 0.495, 20.162], [2.244, 2.291, 21.984], [3.865, 5.476, 15.984], [1.128, 7.543, 22.26], [8.965, 9.297, 23.363], [7.966, 7.406, 17.272], [7.488, 5.798, 21.983], [0.086, 6.48, 14.416], [4.961, 9.494, 14.769], [7.819, 7.547, 23.797], [6.373, 4.048, 22.281], [10.214, 9.297, 21.775], [3.805, 0.844, 19.323], [6.227, 2.5, 18.044], [6.586, 7.674, 15.812], [7.461, 2.32, 13.618], [7.415, 2.263, 10.829], [8.759, 3.029, 17.015], [2.488, 5.387, 14.641], [6.79, 5.933, 13.632], [3.12, 3.73, 16.796], [1.309, 2.033, 15.679], [8.342, 0.765, 16.876], [3.018, 1.916, 14.256], [3.809, 2.095, 13.151], [7.583, 0.29, 12.477], [0.24, 4.183, 15.594], [5.491, 9.785, 12.346], [3.403, 2.865, 12.116], [6.837, 1.33, 15.453], [6.338, 5.782, 18.114], [0.092, 7.277, 15.563], [6.585, 4.055, 12.511], [0.955, 4.037, 20.197], [4.692, 1.034, 15.538]]}, "structure_after_r2SCAN": {"cell_angstrom": [10.5, 10.5, 29.0], "elements": "O Si Si Si O O O Si O O O O O O O Si O O Si Si O O Si O O Si O O Si O Si O Si O Si O O O Si O O O O O Si Si O O O Si O O O O Si O O Si O O O O O Si O Si O Si Si Si O O O O Hf O O O Hf Hf O Hf O Hf Hf O O Hf O O O O Hf O O O O Hf Hf O O O Hf O O Hf O O O O Hf O Hf Hf O O Hf Hf Hf O O O O O O O O O Hf O O Hf Hf Hf Hf O O O O Hf O O O O Dy O O O Dy O Dy Dy O B O O Dy O O O B O O Dy", "tags": "00010101100101010011101101110001011110000001000010010101011110101100010112121211111222221212111212222222112122211212121121221211112122121122211111111111111111111111", "positions_angstrom": [[7.743, 0.365, 5.531], [9.655, 6.299, 8.15], [7.18, 1.645, 6.406], [8.642, 5.733, 10.82], [1.966, 5.513, 5.733], [2.709, 3.929, 9.67], [10.245, 7.582, 7.365], [2.672, 9.417, 10.28], [1.443, 10.361, 10.855], [6.762, 8.245, 5.336], [7.498, 1.3, 7.984], [9.503, 0.587, 10.272], [8.402, 5.485, 7.499], [5.203, 3.638, 10.241], [0.429, 5.288, 8.071], [8.069, 0.721, 10.977], [3.124, 0.401, 6.757], [3.268, 7.054, 7.495], [9.022, 4.258, 15.892], [0.821, 5.159, 14.124], [7.516, 4.828, 10.017], [9.973, 4.476, 5.779], [4.054, 6.914, 11.096], [0.841, 7.488, 15.897], [5.882, 6.712, 7.324], [6.69, 3.713, 10.81], [5.125, 7.53, 12.174], [7.114, 10.175, 10.119], [1.796, 0.036, 7.627], [5.55, 1.588, 6.206], [4.544, 6.226, 8.082], [4.052, 10.053, 10.82], [3.195, 3.532, 8.174], [9.327, 6.666, 9.678], [10.391, 3.301, 12.018], [9.668, 4.573, 11.362], [0.99, 3.988, 13.019], [1.057, 1.199, 8.522], [6.973, 10.341, 8.533], [4.412, 6.795, 5.197], [4.245, 4.676, 7.699], [9.366, 8.758, 5.345], [4.045, 2.17, 8.282], [3.674, 5.413, 11.644], [7.913, 9.271, 5.926], [8.308, 4.665, 6.102], [7.144, 5.593, 5.298], [2.264, 9.379, 8.673], [9.547, 2.369, 13.003], [2.872, 6.86, 5.917], [5.365, 10.351, 8.175], [4.733, 6.61, 9.638], [7.734, 9.245, 7.574], [3.71, 7.529, 15.976], [6.051, 6.814, 5.712], [0.663, 2.434, 10.89], [7.751, 3.126, 6.076], [3.751, 3.966, 10.9], [3.104, 6.01, 18.044], [8.984, 7.56, 15.552], [5.211, 1.528, 13.057], [1.903, 3.441, 7.162], [8.015, 6.573, 12.016], [0.908, 4.65, 6.639], [2.736, 7.862, 10.848], [4.932, 8.547, 15.748], [0.64, 10.018, 6.656], [0.274, 8.526, 6.165], [4.538, 0.976, 7.324], [0.578, 1.022, 10.106], [1.712, 7.989, 5.527], [7.998, 4.421, 14.697], [5.926, 3.964, 19.708], [1.853, 5.723, 21.56], [9.878, 2.227, 19.266], [9.826, 2.227, 21.354], [5.17, 9.449, 17.135], [1.854, 9.223, 21.563], [4.666, 2.155, 19.274], [4.695, 5.663, 19.232], [0.941, 2.32, 17.908], [7.041, 3.881, 17.912], [8.56, 5.345, 17.101], [3.32, 9.222, 22.961], [5.984, 0.479, 21.859], [7.099, 2.23, 21.561], [4.572, 5.728, 21.376], [5.984, 7.477, 21.859], [2.741, 8.93, 18.42], [4.615, 0.476, 23.333], [8.532, 3.872, 19.31], [7.43, 3.979, 23.377], [9.361, 9.256, 19.161], [3.452, 3.839, 19.366], [10.611, 0.699, 16.036], [7.097, 9.228, 21.564], [8.01, 9.161, 17.562], [3.32, 2.221, 22.961], [8.576, 2.227, 22.941], [9.869, 7.477, 23.308], [7.428, 0.48, 23.376], [9.825, 5.726, 21.354], [3.318, 5.722, 22.958], [4.571, 9.227, 21.378], [0.486, 0.472, 19.75], [9.667, 5.671, 19.248], [2.172, 7.471, 23.377], [0.563, 5.609, 17.81], [2.172, 3.972, 23.376], [4.615, 7.473, 23.334], [0.74, 0.472, 21.842], [8.68, 0.748, 18.742], [1.908, 4.125, 18.171], [0.74, 3.972, 21.839], [0.255, 9.193, 17.808], [2.171, 0.472, 23.382], [4.575, 9.42, 19.078], [8.576, 5.726, 22.941], [1.654, 0.262, 17.886], [2.806, 0.833, 16.414], [9.87, 3.974, 23.31], [8.465, 7.252, 19.025], [9.867, 0.477, 23.309], [4.615, 3.976, 23.335], [0.504, 7.381, 19.67], [4.572, 2.229, 21.378], [5.338, 7.556, 19.635], [5.174, 4.86, 14.797], [1.488, 7.485, 17.761], [5.771, 0.468, 19.747], [1.854, 2.221, 21.563], [3.7, 5.49, 15.751], [0.739, 7.473, 21.839], [8.575, 9.226, 22.941], [7.664, 7.316, 16.986], [7.098, 5.727, 21.562], [-0.164, 6.433, 14.004], [4.863, 9.603, 14.522], [7.43, 7.477, 23.376], [5.984, 3.978, 21.86], [9.825, 9.227, 21.354], [3.294, 0.757, 19.087], [5.661, 2.459, 17.547], [6.272, 7.599, 15.533], [7.418, 2.358, 13.451], [7.464, 2.255, 10.861], [8.69, 2.926, 16.812], [2.306, 5.594, 14.439], [6.607, 5.994, 13.506], [2.764, 3.762, 16.429], [1.41, 2.186, 15.267], [8.548, 0.541, 16.454], [3.167, 1.859, 14.065], [3.944, 2.089, 12.975], [7.653, 0.261, 12.459], [0.109, 4.26, 15.429], [5.522, 9.781, 12.297], [3.438, 2.808, 11.956], [6.969, 1.288, 15.257], [6.023, 5.634, 17.704], [-0.256, 7.218, 15.152], [6.573, 4.116, 12.377], [0.545, 4.013, 19.794], [4.797, 1.142, 15.45]]}, "notes_on_the_results": {"known_limit": "Where our DFT code holds a lanthanide's 4f shell in the core, it uses pslibrary's PAW files with an added f projector. That projector was set by agreement with VASP, so a repeat in VASP isn't wholly independent. "}, "run_times": ["melt and quench of 2 cells with the learned potential PET-MAD, 64 runs (164 atoms): 3,274 to 5,510 s each on 4 vCPUs (AMD EPYC).", "r²SCAN relaxation in our DFT code, 128 runs (164 atoms): 138 to 979 s each on 16 vCPUs (AMD EPYC, Intel Xeon).", "HSE06 single point in our DFT code, 4 runs (164 atoms): 504 to 807 s each on 16 vCPUs (AMD EPYC)."]}